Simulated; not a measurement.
{"formula": "Ti2TeS2", "space_group": "P2_1/m", "property": "band gap", "method": {"name": "HSE06, without phonons or spin–orbit coupling", "program": "dft", "known_error": "In our tests HSE06 left no gap in two magnets that are measured to have one of about 1 eV or more."}, "notes": ["The calculation keeps the crystal's symmetry, so it could miss a gap that needs orbitals or charges to order, or atoms to pair.", "The remaining notes are on the crystal's structure and ground state.", "Without a U, r²SCAN can turn an insulating sulfide or selenide with moments into a metal, as r²SCAN did GaV₄S₈ in our tests, though most such metals had no gap in HSE06 either.", "r²SCAN can give a metal moments that are too large, or that the real one lacks, and can choose the wrong order."], "caution": "The crystal's structure or ground state is in some doubt; see the notes after the results.", "structure": {"cell": {"a": 6.581, "b": 3.672, "c": 9.475, "beta": 108.64}, "sites": [["Ti", "2e", 0.1302, 0.25, 0.1382], ["Ti", "2e", 0.3159, 0.25, 0.5093], ["Te", "2e", -0.0044, 0.25, 0.6681], ["S", "2e", 0.5015, 0.25, 0.3303], ["S", "2e", 0.7624, 0.25, 0.9806]], "relaxed_in": "r²SCAN", "starting_structure": "a calculated one from the Open Quantum Materials Database"}, "values": {"band_gap_eV": 0.0, "sizes_of_the_largest_moments_within_atomic_spheres_μB": {"Ti": 0.76}}, "ground_state": {"method": "r²SCAN", "program": "dft", "energy_above_hull_meV_per_atom": 53, "band_gap_eV": 0.0, "band_gap_with_spin_orbit_eV": 0.0, "magnetic_order": "ferrimagnetic", "kind_of_order_is_decided_in_this_method": false}, "notes_on_the_results": {"notes": ["Neither spin has a gap at the Fermi level in HSE06.", "The remaining notes are on the crystal's structure and ground state.", "The magnetic order is undecided, since the lowest states are too close to rank with confidence."]}, "run_times": {"this_property": ["HSE06 single point with band energies, 2 runs (10 atoms, 80 k-points, bands at 10 k-points, spin-polarised): 99 s to 2.4 min each on 16 vCPUs (AMD EPYC).", "PBEsol+U single point, 2 runs (10 atoms, 12 k-points, spin-polarised): 8 to 10 s each on 4 vCPUs (AMD EPYC).", "PBEsol+U search for the lowest filling of the orbitals (10 atoms, 12 k-points, spin-polarised, light settings): 81 s on 4 vCPUs (AMD EPYC).", "Together these used 71 vCPU-minutes."]}}